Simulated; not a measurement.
{"formula": "C7H4AgNO2S2", "space_group": "P2_1/c", "property": "one free layer's structure and bands, and the energy to peel it off the crystal", "method": {"name": "r²SCAN+rVV10, with HSE06 for the gap that is marked so", "program": "dft", "known_error": "In our tests its exfoliation energies lay within the wide scatter of measurements for three crystals and 35% under the one measurement for a fourth, the gaps of 11 monolayers were on average a fifth narrower than tunnelling spectra give on a substrate (which itself narrows them), and the ionisation energies of three dichalcogenides were within 0.15 eV of the usual values on a substrate, so that with the narrow gaps their affinities came out 0.4 to 0.6 eV too large, while wide-gap BN's ionisation energy was 1.5 eV too small. Those tests were all without HSE06."}, "notes": ["X lies along the layer's a, and Y along its b.", "The layer's values leave out spin–orbit coupling.", "The shortest contact between the crystal's layers is H–H.", "The layer was relaxed with about 14 Å of vacuum between its images, keeping its symmetry, and wasn't tested for distortions or unstable vibrations. Its cell is converged to about 0.3% by its stress, with any steps made between relaxations in fixed cells.", "The space group and the ground state are the bulk crystal's, as are the sizes of the errors in the later notes, though their warnings about the method hold for the layer too.", "The remaining notes are on the crystal's structure and ground state.", "r²SCAN+rVV10 puts Cu's and Ag's filled d levels too high, so such a compound's gap is typically 0.6 to 1.1 eV too narrow, and can close."], "caution": "Some of these results are doubtful; see the notes after them.", "values": {"exfoliation_energy_meV_per_Å2": 13.3, "exfoliation_energy_meV_per_atom": 13, "layer_band_gap_eV": 1.82, "layer_gap_is_direct": null, "layer_least_direct_gap_eV": 1.86, "layer_least_direct_gap_at": "Γ", "layer_band_gap_hse06_eV": 2.62, "layer_ionisation_energy_eV": 4.75, "layer_electron_affinity_eV": 2.92, "layer_magnetic_order": "none", "layer_thickness_between_outermost_nuclei_Å": 12.48, "layer_strain_when_freed_percent": {"least": -0.8, "greatest": -0.4}, "layer_spacing_in_the_crystal_Å": 12.49, "shortest_contact_between_layers_Å": 2.21}, "structure": {"free_layer": {"layer_group_in_its_standard_setting": "p2_1/b11", "cell": {"a": 7.844, "b": 8.107, "gamma": 90.0}, "columns": ["element", "x", "y", "height_Å"], "atoms": [["Ag", 0.1498, 0.9194, -0.481], ["Ag", 0.3502, 0.4194, -0.481], ["Ag", 0.6498, 0.5806, 0.481], ["Ag", 0.8502, 0.0806, 0.481], ["C", 0.6626, 0.5214, -5.364], ["C", 0.8374, 0.0214, -5.364], ["C", 0.6657, 0.0378, -5.029], ["C", 0.8343, 0.5378, -5.029], ["C", 0.5355, 0.5928, -4.579], ["C", 0.9645, 0.0928, -4.579], ["C", 0.6285, 0.1267, -3.889], ["C", 0.8715, 0.6267, -3.889], ["C", 0.5758, 0.6815, -3.43], ["C", 0.9242, 0.1815, -3.43], ["C", 0.7465, 0.6982, -3.09], ["C", 0.7535, 0.1982, -3.09], ["C", 0.6769, 0.2924, -1.979], ["C", 0.8231, 0.7924, -1.979], ["C", 0.1769, 0.2076, 1.979], ["C", 0.3231, 0.7076, 1.979], ["C", 0.2465, 0.8018, 3.09], ["C", 0.2535, 0.3018, 3.09], ["C", 0.0758, 0.8185, 3.43], ["C", 0.4242, 0.3185, 3.43], ["C", 0.1285, 0.3733, 3.889], ["C", 0.3715, 0.8733, 3.889], ["C", 0.0355, 0.9072, 4.579], ["C", 0.4645, 0.4072, 4.579], ["C", 0.1657, 0.4622, 5.029], ["C", 0.3343, 0.9622, 5.029], ["C", 0.1626, 0.9786, 5.364], ["C", 0.3374, 0.4786, 5.364], ["O", 0.1679, 0.7748, -4.178], ["O", 0.3321, 0.2748, -4.178], ["O", 0.157, 0.543, -2.604], ["O", 0.343, 0.043, -2.604], ["O", 0.657, 0.957, 2.604], ["O", 0.843, 0.457, 2.604], ["O", 0.6679, 0.7252, 4.178], ["O", 0.8321, 0.2252, 4.178], ["N", 0.5088, 0.3003, -2.012], ["N", 0.9912, 0.8003, -2.012], ["N", 0.0088, 0.1997, 2.012], ["N", 0.4912, 0.6997, 2.012], ["H", 0.6272, 0.4511, -6.242], ["H", 0.8728, 0.9511, -6.242], ["H", 0.5659, 0.9824, -5.627], ["H", 0.9341, 0.4824, -5.627], ["H", 0.0968, 0.0785, -4.852], ["H", 0.4032, 0.5785, -4.852], ["H", 0.0229, 0.2392, -2.834], ["H", 0.4771, 0.7392, -2.834], ["H", 0.5229, 0.2608, 2.834], ["H", 0.9771, 0.7608, 2.834], ["H", 0.5968, 0.4215, 4.852], ["H", 0.9032, 0.9215, 4.852], ["H", 0.0659, 0.5176, 5.627], ["H", 0.4341, 0.0176, 5.627], ["H", 0.1272, 0.0489, 6.242], ["H", 0.3728, 0.5489, 6.242], ["S", 0.0715, 0.6803, -3.227], ["S", 0.4285, 0.1803, -3.227], ["S", 0.6971, 0.8744, -0.765], ["S", 0.8029, 0.3744, -0.765], ["S", 0.1971, 0.6256, 0.765], ["S", 0.3029, 0.1256, 0.765], ["S", 0.5715, 0.8197, 3.227], ["S", 0.9285, 0.3197, 3.227]], "relaxed_in": "r²SCAN+rVV10"}, "bulk_crystal": {"cell": {"a": 12.676, "b": 7.908, "c": 8.137, "beta": 99.71}, "sites": [["Ag", "4e", 0.0384, 0.1496, 0.0891], ["C", "4e", 0.1575, 0.672, 0.7528], ["C", "4e", 0.2458, 0.7475, 0.8712], ["C", "4e", 0.2715, 0.5831, 0.3986], ["C", "4e", 0.3108, 0.6232, 0.9567], ["C", "4e", 0.3631, 0.5434, 0.512], ["C", "4e", 0.4026, 0.6597, 0.0679], ["C", "4e", 0.4279, 0.6699, 0.5949], ["O", "4e", 0.2078, 0.1589, 0.5137], ["O", "4e", 0.3333, 0.1717, 0.3152], ["N", "4e", 0.1603, 0.5052, 0.7443], ["H", "4e", 0.2227, 0.4847, 0.3311], ["H", "4e", 0.3836, 0.088, 0.0357], ["H", "4e", 0.4539, 0.5617, 0.1308], ["H", "4e", 0.5003, 0.6374, 0.6799], ["S", "4e", 0.0609, 0.7024, 0.1452], ["S", "4e", 0.2575, 0.0748, 0.3893]], "relaxed_in": "r²SCAN+rVV10", "starting_structure": "a measured one from the Crystallography Open Database"}}, "ground_state": {"method": "r²SCAN+rVV10", "program": "dft", "energy_above_hull_meV_per_atom": 299, "magnetic_order": "none"}, "notes_on_the_results": {"notes": ["The layer's gap comes out indirect, with its valence top at a point 0.7 of the way from Γ to X and its conduction bottom at Γ, but by under 0.1 eV, too little for the method to settle.", "In HSE06, by the DFT code, at the same positions and without spin–orbit coupling, the layer's gap is 2.62 eV, direct or nearly so. The crystal's gap in HSE06 is 2.58 eV."]}, "run_times": {"this_property": ["r²SCAN+rVV10 single point, 13 runs (68 atoms): from 9 s to 19 s (both of those: 3×3×3 k-mesh) on 16 vCPUs, summing to 2.9 min.", "r²SCAN+rVV10 relaxation in a fixed cell, 7 runs (68 atoms): from 24 s (3×3×3 k-mesh, 10 steps) to 42 s (3×3×3 k-mesh, 8 steps) on 16 vCPUs, summing to 3.6 min.", "r²SCAN+rVV10 single point with band energies, 3 runs (68 atoms, 9 k-points, cell with vacuum): from 27 s (bands at 15 k-points) to 30 s (bands at 26 k-points) on 16 vCPUs (AMD EPYC), summing to 85 s.", "HSE06 single point with band energies, 2 runs (68 atoms): 32 s (12 k-points, bands at 1 k-point) and 86 s (4 k-points, bands at 2 k-points, cell with vacuum) on 32 vCPUs.", "Together these used 3.2 vCPU-hours."]}}